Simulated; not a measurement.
{"step": "SiCl2* → SiCl* + Cl*", "face": "Rh(211)", "about": "Part of a network of reactions for the thermal atomic layer deposition of Rh on itself. The slab was cut from the crystal at rev-vdW-DF2's lattice (a = 3.811 Å), and is 8.4 Å thick, with its lowest 50% of atoms held. It has (111) terraces three atoms wide, between (100) steps. In rev-vdW-DF2's tests of this slab with Cl, CO and an adatom, a finer k-mesh than the energies' moved an energy of adsorption by up to 0.02 eV (1.3%), a wider cell (where the site was the same) by 0.006 eV (0.4%), and more held layers by 0.03 eV (1.7%), where the percentages are of those energies' mean size. The clean slab has no moment in rev-vdW-DF2, but r²SCAN+rVV10 has a magnetic state that is 2 meV an atom lower, which isn't used.", "method": "Plane-wave PAW DFT in our DFT code. rev-vdW-DF2 made the structures and vibrations, from starts that learned potentials proposed, and r²SCAN+rVV10, optB88-vdW and RPBE are single points on those structures. optB88-vdW is close kin to rev-vdW-DF2, so their agreement shows little, and RPBE has no dispersion, so it binds large fragments too weakly. A star marks what is adsorbed. Each fragment is alone in its cell on a clean face, where a film that grows is crowded and rough. Energies are electronic, with no zero-point energy unless they say so. The slab is Rh72, with its lowest 36 atoms held, in a cell of 1.07 nm² by 25 Å, with a dipole correction. Its k-mesh is 2×2 shifted for structures and 3×3 for energies, which are extrapolated from a Gaussian smearing of 0.2 eV. Each energy had a search for lower electronic states. rev-vdW-DF2's also tested for a magnet, and the other methods have spin only where it found one. Wavenumbers are with the slab held still, so by the reduced mass the stretch of a bond to one of its atoms is too low, by up to about half where that atom is much the lighter. Reactants and products are each at their lowest found, and apart, from runs that aren't among those timed here. Free molecules and solids were relaxed in rev-vdW-DF2 too, in cells and meshes of their own, and each method has one cutoff for them and the slab. Atoms count as bonded within 1.22 times the sum of their covalent radii plus 0.1 Å, and hollows of different stacking aren't told apart.", "search": "The learned potential PET-MAD began 18 scans and 40 guesses with the bonds half made, and refined the lowest, which it also tried at 24 other places. Another learned potential climbed from 32 copies of the lowest tops. DFT tried 2 of the lowest paths, and a lower one may exist. Moves between sites and conformers are taken to be faster than the step. One calculator jumped between all these structures, which is the likely cause of any warning on its trajectory's energy.", "known_errors": ["Against 15 barriers of small molecules on Ru, Rh, Ir and NiAl, derived from measurements (three are those of functionals that match molecular beams, one of them RPBE), the mean absolute error was 0.41 eV (46% of the mean size) in rev-vdW-DF2, 0.50 (55%) in r²SCAN+rVV10, 0.35 (39%) in optB88-vdW and 0.16 (18%) in RPBE. On average rev-vdW-DF2 put the 7 from the gas 0.56 eV (77%) too low, the 5 splittings on the surface 0.29 eV (31%) too low and the 3 recombinations 0.28 eV (22%) too high. In rev-vdW-DF2, 29 differences between them of over 0.2 eV (0.87 on average) were 58% off, and 86% had the right sign. So rev-vdW-DF2 missed our pass mark (0.2 eV and 25%, with differences under 50% off and 85% right in sign). RPBE met it. Trends between faces are barely tested. No measured case had a halogen, a precursor or a large ligand, or was on Mo or a silicide.", "A random 162 steps were searched again on PET-MAD alone, about three times as hard and from another seed. In rev-vdW-DF2 its top was over 0.1 eV lower (about 14% of a typical barrier) in 24, and that much higher in 11. Only 10 of the lower ones were converged saddles that lead to the products, and those were at most 0.5 eV lower.", "As a test of the program alone, VASP made r²SCAN+rVV10 single points on the same structures for 1099 steps of smaller fragments without spin. Its barriers differed from our DFT code's by a mean 0.004 eV (0.6% of their mean size), and by at most 0.03."], "outcome": "The top is a saddle that was converged on DFT's forces, with a negative curvature along its mode. DFT relaxations from its two sides gave the structures before and after it. Those could stop at 0.05 eV/Å, so either may be a shelf and no true minimum.", "top_above_the_reactants_eV": {"rev-vdW-DF2": 0.02, "r²SCAN+rVV10": 0.03, "optB88-vdW": 0.02, "RPBE": 0.02, "range": "0.01 eV, of values near zero (0.01 eV without RPBE)"}, "top_above_the_free_molecule_eV": {"rev-vdW-DF2": -3.84, "r²SCAN+rVV10": -4.47, "optB88-vdW": -3.69, "RPBE": -2.79, "range": "1.68 eV, 45% of their mean size (0.78 eV without RPBE)", "signs": "agree"}, "reaction_energy_eV": {"rev-vdW-DF2": -1.2, "r²SCAN+rVV10": -1.34, "optB88-vdW": -1.19, "RPBE": -1.29, "range": "0.15 eV, 12% of their mean size (0.15 eV without RPBE)", "signs": "agree"}, "rates": {"about": "By transition-state theory, at kT/h over the highest in free energy of the top and the two sides, with no tunnelling, diffusion or count of equivalent paths. Where two fragments meet, a constant is per site, and is to be multiplied by both coverages. The adsorbate's atoms vibrate harmonically on a rigid slab, with imaginary modes and those under 50 cm⁻¹ raised to that, which understates the entropy of what is loosely bound.", "°C": [200, 300, 400], "forward": {"rev-vdW-DF2_zero_point_change_to_the_top_eV": -0.01, "rev-vdW-DF2_prefactor_over_the_top_at_300_°C_per_s": "2.4e+12", "log10_rate_constant_per_s": {"rev-vdW-DF2": [12.2, 12.2, 12.3], "r²SCAN+rVV10": [12.1, 12.2, 12.2], "optB88-vdW": [12.2, 12.2, 12.3], "RPBE": [12.2, 12.2, 12.3], "range": [0.1, 0.0, 0.1], "range_without_RPBE": [0.1, 0.0, 0.1]}}, "backward": {"rev-vdW-DF2_zero_point_change_to_the_top_eV": -0.02, "rev-vdW-DF2_prefactor_over_the_top_at_300_°C_per_s": "2.2e+12", "log10_rate_constant_per_s": {"rev-vdW-DF2": [-0.5, 1.8, 3.4], "r²SCAN+rVV10": [-2.0, 0.5, 2.3], "optB88-vdW": [-0.4, 1.9, 3.4], "RPBE": [-1.4, 1.0, 2.7], "range": [1.6, 1.4, 1.1], "range_without_RPBE": [1.6, 1.4, 1.1]}}, "from_the_gas": {"about": "Of an ideal gas that is trapped at every collision, and then either leaves or takes this step, on 15 sites a nm².", "collisions_per_site_and_s_at_10_Pa": [8100.0, 7400.0, 6800.0], "log10_chance_per_collision": {"rev-vdW-DF2": [0.0, 0.0, 0.0], "r²SCAN+rVV10": [0.0, 0.0, 0.0], "optB88-vdW": [0.0, 0.0, 0.0], "RPBE": [0.0, 0.0, 0.0], "range": [0.0, 0.0, 0.0], "range_without_RPBE": [0.0, 0.0, 0.0]}}}, "in_rev-vdW-DF2": {"apart": {"SiCl2*": "Cl to 1 Rh (×2); Si to 5 Rh", "Cl*": "Cl to 2 Rh", "SiCl*": "Si to 5 Rh"}, "along_the_path": {"before": {"eV_against_the_top_on_the_structures_mesh": -0.02, "parting_Si2–Cl3_Å": 2.28, "bonded": "Cl to 1 Rh (×2); Si to 5 Rh"}, "top": {"eV_against_the_top_on_the_structures_mesh": 0.0, "parting_Si2–Cl3_Å": 2.52, "bonded": "Cl to 1 Rh (×2); Si to 5 Rh"}, "after": {"eV_against_the_top_on_the_structures_mesh": -1.14, "parting_Si2–Cl3_Å": 3.72, "bonded": "Si to 5 Rh; Cl to 2 Rh"}}, "at_the_top": {"bonds_to_the_slab_Å": {"Cl1–Rh(s)": [2.5], "Si2–Rh(s)": [2.4, 2.42, 2.44, 2.53, 2.59], "Cl3–Rh(s)": [2.38]}, "own_bonds_Å": {"Cl1–Si2": 2.23, "Si2–Cl3": 2.52}, "bader_charge_e": 0.16, "bader_charges_e": {"Cl1": -0.59, "Si2": 1.22, "Cl3": -0.48}, "work_function_eV": {"clean": 5.15, "with_it": 5.36}, "d_band_centre_of_the_bonded_atoms_when_clean_eV": -1.76, "largest_move_of_a_slab_atom_Å": 0.18, "wavenumbers_cm-1": "84i 63 86 129 148 202 218 257 383", "structure_Å": "Cl1 0.00 0.00 2.11; Si2 -0.70 1.39 0.52; Cl3 -2.66 1.99 1.97; Rh(s) -0.93 -1.15 0.09; Rh(s) -1.71 2.31 -1.45; Rh(s) 0.45 0.54 -1.43; Rh(s) 0.71 3.07 -0.55; Rh(s) -3.06 0.60 0.07"}}, "notes": ["No barrier was sought between the gas and its adsorbed state."], "run_times": ["a search for a fragment's poses with the learned potential PET-MAD (75 atoms): 360 s on 16 vCPUs (AMD EPYC).", "a search for a step's saddles with the learned potential PET-MAD (75 atoms): 1,077 s on 16 vCPUs (Intel Xeon).", "rev-vdW-DF2 search for a saddle and its ends in our DFT code, with the learned potential PET-MAD choosing the steps, 2 runs (75 atoms): 1,090 to 1,331 s each on 16 vCPUs (Intel Xeon).", "rev-vdW-DF2 relaxation of a slab in our DFT code (72 atoms): 34 s on 16 vCPUs (AMD EPYC).", "rev-vdW-DF2 single point on a slab in our DFT code, with a search for lower electronic states, 3 runs (72 to 75 atoms): 25 to 708 s each on 16 vCPUs (AMD EPYC, Intel Xeon).", "r²SCAN+rVV10 single point on a slab in our DFT code, with a search for lower electronic states, 2 runs (72 to 75 atoms): 122 to 157 s each on 16 vCPUs (AMD EPYC).", "optB88-vdW single point on a slab in our DFT code, with a search for lower electronic states, 2 runs (72 to 75 atoms): 38 to 71 s each on 16 vCPUs (AMD EPYC, Intel Xeon).", "RPBE single point on a slab in our DFT code, with a search for lower electronic states, 2 runs (72 to 75 atoms): 29 to 32 s each on 16 vCPUs (AMD EPYC).", "searches for saddles and their ends with a learned potential, and not DFT (75 atoms): 18 s on one shared H100.", "rev-vdW-DF2 force constants of an adsorbate by finite differences in our DFT code (75 atoms): 258 s on 16 vCPUs (AMD EPYC)."]}